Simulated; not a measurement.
{"formula": "RbAlSiO4", "space_group": "P6_3", "property": "band gap", "method": {"name": "HSE06, without phonons or spin–orbit coupling, but for the values that name the coupling", "program": "dft"}, "notes": ["HSE06's band edges were sought on its k-mesh, at points where the ground state's bands lie at or near their edges, and where its own levels pointed to a narrower gap. So a place that symmetry doesn't fix is usually taken from those bands, and is only rough.", "Coordinates of k are in the reciprocal axes of the conventional cell."], "values": {"band_gap_eV": 6.38, "gap_type": "indirect", "valence_top_at": "near k = (0, 0, 0.2)", "conduction_bottom_at": "Γ", "least_direct_gap_eV": 6.43, "least_direct_gap_at": "near k = (0, 0, 0.07)", "band_gap_with_spin_orbit_eV": 6.38}, "structure": {"cell": {"a": 5.266, "c": 8.813}, "sites": [["Rb", "2a", 0, 0, 0], ["Al", "2b", "1/3", "2/3", 0.1913], ["Si", "2b", "1/3", "2/3", 0.8098], ["O", "2b", "1/3", "2/3", 0.9937], ["O", "6c", 0.0141, 0.6021, 0.7515]], "relaxed_in": "r²SCAN", "starting_structure": "a calculated one from the Open Quantum Materials Database"}, "ground_state": {"method": "r²SCAN", "program": "dft", "energy_above_hull_meV_per_atom": 0, "band_gap_eV": 5.27, "magnetic_order": "none"}, "notes_on_the_results": {"notes": ["At their nearest, the two edges' k-points lie 0.14 Å⁻¹ apart.", "Spin–orbit coupling doesn't change the gap in r²SCAN on this structure, and so is taken not to change HSE06's."], "on_the_method": {"known_error": "In our tests on 19 crystals other than halides to which it gave over 6 eV, HSE06 missed the measured gap, mostly an edge of absorption, by 0.65 eV on average, and was usually too narrow."}}, "run_times": {"this_property": ["HSE06 single point with band energies (14 atoms, 48 k-points, bands at 6 k-points): 25 s on 16 vCPUs (Intel Xeon).", "r²SCAN+SOC single point with band energies (14 atoms, 75 k-points, with a search for the band edges over many further k-points): 11 s on 16 vCPUs (AMD EPYC).", "Together these used 9.6 vCPU-minutes.", "Of these, the runs added for a study of the band edges with spin–orbit coupling (methods run: r²SCAN+SOC) used 2.9 vCPU-minutes.", "A calculation may also rest on runs that weren't added for it."]}}